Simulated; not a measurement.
{"formula": "Al2SbP", "space_group": "P-4m2", "property": "relaxed structure and formation energy", "method": {"name": "r²SCAN+rVV10", "program": "dft", "known_error": "On compounds with a large volume per atom in our tests, it missed measured formation enthalpies by 0.06 eV per atom and volumes by 1.7% on average. Its competing phases and elements may have used one too. Put on one zero, their energies agreed within 0.13 meV per atom in nine of ten, but about one magnetic run in fifty ended in another state."}, "notes": ["A learned potential took the relaxation's first steps, and DFT finished it. No distortion of lower symmetry was looked for, except any that an order of spins or orbitals brings, so the crystal may be unstable against one.", "The values with spin–orbit coupling rest on a further run, with no atom moved. All the others leave it out.", "The hull is built from a list of measured and predicted phases of these elements, in the same method. Most of those were relaxed by a learned potential and then loosely by DFT, which in a few left the potential's cell as it was.", "The formation energy is relative to fcc Al, rhombohedral Sb and black P (measured enthalpies usually start from red P or else from white P, which lies higher).", "Our list of phases has no other structure of this formula, so none was compared.", "Without spin–orbit coupling, a narrow gap in r²SCAN+rVV10 of a compound of Sb, Te, Hg or Tl can be too wide as well as too narrow.", "With spin–orbit coupling a gap in r²SCAN+rVV10 is usually too narrow, so it needn't be nearer the real one than the gap without."], "structure": {"cell": {"a": 4.101, "c": 5.823}, "sites": [["Al", "2g", 0, 0.5, 0.2778], ["Sb", "1a", 0, 0, 0], ["P", "1c", 0.5, 0.5, 0.5]], "relaxed_in": "r²SCAN+rVV10", "before_relaxation": {"source": "a calculated one from the Alexandria database", "space_group": "P-4m2", "cell": {"a": 4.141, "c": 5.875}, "sites": [["Al", "2g", 0, 0.5, 0.2786], ["Sb", "1a", 0, 0, 0], ["P", "1c", 0.5, 0.5, 0.5]]}}, "values": {"formation_energy_eV_per_atom": -0.408, "energy_above_hull_meV_per_atom": 75, "cohesive_energy_eV_per_atom": 3.87, "band_gap_eV": 0.9, "gap_is_direct": false, "least_direct_gap_eV": 0.93, "density_g_per_cm3": 3.5, "volume_Å3_per_atom": 24.49, "magnetic_order": "none", "formation_energy_with_spin_orbit_eV_per_atom": -0.408, "band_gap_with_spin_orbit_eV": 0.73, "least_direct_gap_with_spin_orbit_eV": 0.76, "dimensions_of_bonding": 3, "is_polar": false, "nearest_neighbours_Å": {"Al–P": 2.42, "Al–Sb": 2.61}, "neighbours": {"Al": "2 P at 2.42 Å and 2 Sb at 2.61 Å [AlP₂Sb₂ tetrahedron, angles 103 to 115°]", "Sb": "4 Al at 2.61 Å [tetrahedron, angles 103 to 113°]", "P": "4 Al at 2.42 Å [PAl₄ tetrahedron, angles 107 to 115°]"}, "shortest_distances_of_other_pairs_Å": {"Al–Al": 3.89}, "lowest_mixture_of_other_formulas": [{"formula": "AlP", "space_group": "F-43m", "share_of_atoms": 0.5, "formation_energy_eV_per_atom": -0.729, "structure_is_from": "the Materials Project"}, {"formula": "AlSb", "space_group": "F-43m", "share_of_atoms": 0.5, "formation_energy_eV_per_atom": -0.238, "structure_is_from": "the Materials Project"}], "energy_above_that_mixture_meV_per_atom": 75}, "notes_on_the_results": {"notes": ["No moments survive from a start with parallel spins.", "The band gap is indirect, from Γ to M. The least direct gap lies at Γ."]}, "run_times": {"relaxation_and_ground_state": ["The learned potential PET-MAD, first guess at the structure, which DFT may not use (4 atoms): 10 s on 4 vCPUs (Intel Xeon).", "r²SCAN+rVV10 single point, 3 runs (4 atoms): from 5 s (108 k-points) to 8 s (392 k-points) on 4 vCPUs (AMD EPYC), summing to 19 s.", "r²SCAN+rVV10 relaxation (4 atoms, 245 k-points, 5 steps): 8 s on 4 vCPUs (AMD EPYC).", "r²SCAN+rVV10 single point with band energies, 2 runs (4 atoms, 216 k-points): 8 s (bands at 12 k-points) and 10 s (bands at 138 k-points) on 4 vCPUs (AMD EPYC).", "r²SCAN+rVV10+SOC single point with band energies (4 atoms, 108 k-points, bands at 9 k-points): 7 s on 4 vCPUs (AMD EPYC).", "r²SCAN+rVV10+SOC single point with band energies (4 atoms, 108 k-points, with a search for the band edges over many further k-points): 7 s on 16 vCPUs (AMD EPYC).", "Together these used 6.0 vCPU-minutes."]}}